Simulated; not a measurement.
{"formula": "SrAg2(CO3)2", "space_group": "P-3", "property": "relaxed structure and formation energy", "method": {"name": "r²SCAN+rVV10", "program": "dft", "known_error": "On layered crystals in our tests, it missed measured formation enthalpies by 0.08 eV per atom and volumes by 1.9% on average. Its competing phases and elements may have used any of our builds. Put on one zero, their energies agreed within 0.13 meV per atom in nine of ten, but about one magnetic run in fifty ended in another state."}, "notes": ["A learned potential took the relaxation's first steps, and DFT finished it. No distortion of lower symmetry was looked for, except any that an order of spins or orbitals brings, so the crystal may be unstable against one.", "The hull is built from a list of measured and predicted phases of these elements, in the same method. Most of those were relaxed by a learned potential and then loosely by DFT, which in a few left the potential's cell as it was.", "In our tests the cohesive energies of 22 transition metals missed by 0.4 eV per atom on average, and a compound carries its elements' errors in proportion.", "Our list of phases has no other structure of this formula, so none was compared.", "r²SCAN+rVV10 puts Cu's and Ag's filled d levels too high, so such a compound's gap is typically 0.8 to 1.5 eV too narrow, and can close."], "caution": "Some of these results are doubtful; see the notes after them.", "values": {"formation_energy_eV_per_atom": -1.516, "energy_above_hull_meV_per_atom": 102, "cohesive_energy_eV_per_atom": 5.23, "band_gap_eV": 2.64, "gap_is_direct": false, "least_direct_gap_eV": 3.37, "density_g_per_cm3": 4.61, "volume_Å3_per_atom": 13.86, "magnetic_order": "none", "dimensions_of_bonding": 3, "is_polar": false, "nearest_neighbours_Å": {"C–O": 1.29, "Ag–O": 2.29, "Sr–O": 2.47}, "neighbours": {"Ag": "3 O at 2.29 Å and 1 C at 2.79 Å [AgO₃C, with angles of 97 and 119°; 4 more C at 3.15 to 3.16 Å]", "Sr": "6 O at 2.47 Å [SrO₆ octahedron]", "C": "3 O at 1.29 Å and 1 Ag at 2.79 Å", "O": "1 C at 1.29 Å, 1 Ag at 2.29 Å and 1 Sr at 2.47 Å"}, "shortest_distances_of_other_pairs_Å": {"Ag–Sr": 3.58}, "lowest_mixture_of_other_formulas": [{"formula": "Ag2CO3", "space_group": "P2_1/m", "share_of_atoms": 0.545, "formation_energy_eV_per_atom": -0.874, "structure_is_from": "the Materials Project"}, {"formula": "SrCO3", "space_group": "Pnma", "share_of_atoms": 0.455, "formation_energy_eV_per_atom": -2.512, "structure_is_from": "the Materials Project"}], "energy_above_that_mixture_meV_per_atom": 102}, "structure": {"cell": {"a": 5.446, "c": 5.938}, "sites": [["Ag", "2d", "1/3", "2/3", 0.2873], ["Sr", "1a", 0, 0, 0], ["C", "2d", "1/3", "2/3", 0.7571], ["O", "6g", 0.118, 0.4136, 0.7572]], "relaxed_in": "r²SCAN+rVV10", "before_relaxation": {"source": "a calculated one from the Alexandria database", "space_group": "P-3", "cell": {"a": 5.485, "c": 6.639}, "sites": [["Ag", "2d", "1/3", "2/3", 0.2814], ["Sr", "1a", 0, 0, 0], ["C", "2d", "1/3", "2/3", 0.7725], ["O", "6g", 0.1175, 0.4129, 0.7728]]}}, "notes_on_the_results": {"notes": ["In a separate calculation of its elastic constants at 0 K, a strain lowered the structure's energy, so it came out mechanically unstable. These values are for it undistorted.", "Through its 3 O, Ag shares corners with 3 Sr and 3 C. Through its 6 O, Sr shares corners with 6 Ag and 6 C. Through its 3 O, C shares corners with 3 Ag and 3 Sr.", "The strongest bonds, judged by their lengths, form layers, but the longer bonds between those, of which the shortest is Ag–C at 2.79 Å, add up to enough for the network to count as three-dimensional. They wouldn't if all were about 0.1 Å longer, so calling it three-dimensional says little about how firmly the layers hold.", "The formation energy is relative to fcc Ag, fcc Sr (ferromagnetic in r²SCAN+rVV10, unlike the real metal; the moments lower that metal by about 8 meV per Sr atom), graphite and O₂ molecules.", "No moments survive from a start with parallel spins.", "The band gap is indirect, from L to Γ. The least direct gap lies at Γ."]}, "run_times": {"relaxation_and_ground_state": ["The learned potential PET-MAD, first guess at the structure, which DFT may not use (11 atoms): 22 s on 4 vCPUs (AMD EPYC).", "r²SCAN+rVV10 single point (11 atoms, 72 k-points, spin-polarised): 12 s on 4 vCPUs (AMD EPYC).", "r²SCAN+rVV10 relaxation, 2 runs (11 atoms): 9 s (72 k-points, 8 steps) and 9 s (324 k-points, 2 steps) on 16 vCPUs (AMD EPYC).", "r²SCAN+rVV10 single point with band energies (11 atoms, 72 k-points, bands at 89 k-points): 9 s on 16 vCPUs (AMD EPYC).", "r²SCAN+rVV10 single point with band energies (11 atoms, 72 k-points, bands at 25 k-points): 11 s on 4 vCPUs (AMD EPYC).", "Together these used 10 vCPU-minutes."]}}